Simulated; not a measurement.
{"formula": "Ca3Rh9Sn3Si2", "space_group": "P-62m", "property": "optical response and colour of a metal", "method": {"name": "r²SCAN", "program": "dft", "known_error": "In our tests on 21 metals, its reflectance near 633 nm missed the measured one by 4 percentage points in the median, but by 19 to 28 in copper, TiN and AuAl₂, and in an earlier test by 38 in VN."}, "notes": ["The spectrum is that of independent particles, without local fields or spin–orbit coupling. The free electrons' damping isn't calculated, but taken as 0.1 eV. The transitions between bands are smeared by 0.1 eV, and their lifetimes, which would smooth peaks and dips, are left out.", "A reflectance is a flat surface's at normal incidence, and the colour is that of its mirror reflection in daylight. They and ε are means over polarisations. The film is free-standing and has that mean ε, and the sunlight is AM1.5G. The sphere is far smaller than the wavelength, and a value for a range is a mean over photon energy.", "The lowest plasmon is taken as the first energy at which ε₁ rises through zero with an ε₂ under 2, or under 5 if that zero is sharp. The strongest peak of energy loss can lie far higher. Over 8 eV ε₁ often grazes zero, so the plasmon can be many eV wide, and another zero could have counted. Its energy hasn't been tested against measurement."], "structure": {"cell": {"a": 9.996, "c": 3.316}, "sites": [["Ca", "3f", 0.4053, 0, 0], ["Rh", "3g", 0.1621, 0, 0.5], ["Rh", "6k", 0.1875, 0.706, 0.5], ["Sn", "3f", 0.7613, 0, 0], ["Si", "2c", "1/3", "2/3", 0]], "relaxed_in": "r²SCAN", "starting_structure": "a guess, made by putting other elements into another crystal's structure, and relaxing or resizing it with learned potentials"}, "values": {"unscreened_plasma_energy_of_free_electrons_eV": 2.37, "least_unscreened_plasma_energy_over_polarisations_eV": 1.84, "polarisation_of_plasmon_and_onset": "along c", "lowest_plasmon_eV": 12.52, "interband_onset_eV": null, "reflectance_percent": {"450 nm": 50, "550 nm": 52, "633 nm": 52, "650 nm": 52}, "permittivity_at_633_nm": {"ε1": 1.1, "ε2": 19}, "interband_ε2": {"0.5 eV": 68, "0.75 eV": 29, "1 eV": 28, "1.25 eV": 31, "1.5 eV": 24, "2 eV": 19, "3 eV": 9.8, "5 eV": 8.0}, "colour_CIELAB": {"L*": 77, "a*": 0, "b*": 2, "C*": 2}, "sunlight_absorbed_by_an_opaque_piece_percent": 46, "daylight_through_a_10_nm_film_percent": 26, "width_of_hyperbolic_range_eV": 0.0, "absorption_of_a_small_sphere_in_water_um2_per_um3": {"400 to 700 nm": 18, "700 to 1350 nm": 5.1}, "mean_interband_ε2_from_800_to_2500_nm": 32}, "ground_state": {"method": "r²SCAN", "program": "dft", "energy_above_hull_meV_per_atom": 0, "magnetic_order": "none"}, "notes_on_the_results": {"notes": ["The free electrons' plasma energy is 2.37 eV (1.8 across c and 3.2 along c). The plasmon is given for light polarised along c, where the crystal conducts best. That polarisation's ε₁ first rises through zero at 0.90 eV, but with an ε₂ of 22 that is too damped to count as a plasmon. The lowest zero that is sharp, or has little loss, is the plasmon at 12.52 eV.", "For light polarised along c, the ε₂ of the transitions between bands is already over 1 at 0.3 eV, the lowest energy that is looked at, so no onset is given. A clear window, in which it stays under 1 just above the plasmon, is looked for only where the plasmon lies under 5 eV.", "At 633 nm, depending on the polarisation, it reflects 50% across c and 55% along c, a contrast of 4 points by the unrounded values.", "The absorption of a small sphere of it in water has no strong, clear peak between 0.5 and 5 eV, but rises to 47 μm² per μm³ by 5 eV. The sphere's plasmon needs ε₁ near −3.5 and a small ε₂.", "From 7.47 eV to 8 eV, the highest that is looked at, ε₁ is negative for one polarisation and positive for another, and that is the widest of several such stretches. But to count as hyperbolic it has to be larger in size than ε₂ in both, and no such range is 0.05 eV wide. Within that stretch it comes nearest at 7.72 eV, where ε is 0.41 + 4.5i across c and −1.3 + 4.0i along c."]}, "run_times": {"this_property": ["r²SCAN single point with independent-particle optics (17 atoms, 325 k-points, 263 bands, k·p interpolation between the k-points): 4.2 min on 4 vCPUs (AMD EPYC)."]}}